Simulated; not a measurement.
{"formula": "ScRuB2", "space_group": "Pnma", "property": "electric field gradients and quadrupole couplings", "method": {"name": "r²SCAN", "program": "dft", "known_error": "In our tests on 74 crystals, 83 quadrupole couplings of various elements lay typically 10% from the measured ones, and within 25% four times in five, though small ones can be far off."}, "notes": ["The gradients are for atoms at rest. Vzz is the tensor's principal value of largest size. A coupling is the size of eQVzz/h, for the isotope's tabulated quadrupole moment Q (Stone, IAEA, INDC(NDS)-0833, 2021)."], "caution": "Some of these results are doubtful; see the notes after them.", "values": {"sites": {"Sc": {"Vzz_1e21_V_per_m2": 1.44, "asymmetry": 0.87, "isotope": "45Sc", "quadrupole_coupling_size_MHz": 7.65, "highest_NQR_line_MHz": 1.5}, "Ru": {"Vzz_1e21_V_per_m2": 5.94, "asymmetry": 0.68, "isotope": "101Ru", "quadrupole_coupling_size_MHz": 66.1, "highest_NQR_line_MHz": 18.4}, "B": {"Vzz_1e21_V_per_m2": -0.45, "asymmetry": 0.82, "Vzz_axis": "at 33° to its shortest bond (to B)", "isotope": "11B", "quadrupole_coupling_size_MHz": 0.444, "highest_NQR_line_MHz": 0.246}}}, "structure": {"cell": {"a": 5.646, "b": 5.172, "c": 6.132}, "sites": [["Sc", "4c", 0.0112, 0.25, 0.1705], ["Ru", "4c", 0.1805, 0.25, 0.679], ["B", "8d", 0.1415, 0.582, 0.4668]], "relaxed_in": "r²SCAN", "starting_structure": "a calculated one, made by putting other elements into a structure from the Materials Project or the Crystallography Open Database and relaxing it with the learned potential PET-OMat"}, "ground_state": {"method": "r²SCAN", "program": "dft", "energy_above_hull_meV_per_atom": 22, "magnetic_order": "none"}, "notes_on_the_results": {"notes": ["By Löwdin's projections, B's p orbital along the axis of Vzz holds 0.91 electrons, and the two across it 0.88 each on average. These counts move charge from anions to cations, so they compare only between sites with like neighbours, and to about 0.03 electron. In our tests an imbalance of under 0.2 electron followed the gradient poorly.", "At Sc and Ru, a coarser mesh of k-points may change the gradient by up to a quarter, or by 0.04 × 10²¹ V/m² where it is small.", "Where the asymmetry is near 1, Vzz's sign and axis say little."]}, "run_times": {"this_property": ["r²SCAN single point with electric field gradients, 2 runs (16 atoms): 6 s (504 k-points) and 11 s (1,008 k-points) on 16 vCPUs (AMD EPYC).", "r²SCAN single point (16 atoms, 504 k-points): 11 s on 16 vCPUs (AMD EPYC).", "Together these used 7.5 vCPU-minutes."]}}